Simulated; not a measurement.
{"formula": "KAgReCl6", "space_group": "P-31c", "property": "magnetic ground state among collinear orders", "method": {"name": "r²SCAN+rVV10", "program": "dft", "known_error": "On insulators without a U in our tests, it told rightly whether a magnet has a net moment or is an antiferromagnet in 124 of 135, missed measured ordered moments by 0.4 μB on average, and gave an order to 9 of 22 that really have none. Its competing phases and elements may have used any of our builds. Put on one zero, their energies agreed within 0.13 meV per atom in nine of ten, but about one magnetic run in fifty ended in another state."}, "notes": ["The moments are spins alone, and a site's is that within a sphere whose radius is about 0.4 of its atom's shortest bond. That holds only a third to three quarters of a 4d or 5d ion's spin.", "The values with spin–orbit coupling rest on a further run, with no atom moved and the spins started along c. All the others leave it out.", "Without a U, the gap in r²SCAN+rVV10 of a compound with moments on an open d shell can be several times too narrow.", "With spin–orbit coupling a gap in r²SCAN+rVV10 is usually too narrow, so it needn't be nearer the real one than the gap without.", "The magnetic orders were compared without spin–orbit coupling, which is strong on Re, and can change which is lowest."], "caution": "Some of these results are doubtful; see the notes after them.", "structure": {"cell": {"a": 6.776, "c": 12.465}, "sites": [["K", "2b", 0, 0, 0], ["Ag", "2c", "1/3", "2/3", 0.25], ["Re", "2d", "2/3", "1/3", 0.25], ["Cl", "12i", 0.0418, 0.3905, 0.64]], "relaxed_in": "r²SCAN+rVV10", "starting_structure": "a calculated one from the Alexandria database"}, "values": {"magnetic_order": "antiferromagnetic", "kind_of_order_is_decided_in_this_method": true, "net_moment_μB_per_formula_unit": 0.0, "site_moments_μB": {"Re": [1.81, -1.81], "Cl": [0.05, -0.05]}, "with_spin_orbit": {"sizes_of_spin_moments_μB": {"Re": 1.77}}, "without_it_on_the_same_k_points": {"sizes_of_spin_moments_μB": {"Re": 1.81}}, "list_of_orders": [{"order": "the ground state's order (spins opposed in 2/3 of the Re–Re pairs at 6.78 Å and 2/3 at 7.36 Å)", "energy_meV_per_magnetic_atom": -9.0}, {"order": "spins opposed in 2/3 of the Re–Re pairs at 6.78 Å and half at 7.36 Å", "energy_meV_per_magnetic_atom": -8.7}, {"order": "spins opposed in 2/3 of the Re–Re pairs at 6.78 Å and 1/3 at 7.36 Å", "energy_meV_per_magnetic_atom": -8.5}, {"order": "spins opposed in none of the Re–Re pairs at 6.78 Å and all at 7.36 Å", "energy_meV_per_magnetic_atom": -1.7}, {"order": "parallel spins", "energy_meV_per_magnetic_atom": 0}]}, "ground_state": {"method": "r²SCAN+rVV10", "program": "dft", "energy_above_hull_meV_per_atom": 48}, "notes_on_the_results": {"notes": ["By their coarse meshes of k-points, the list's energies can be several meV off.", "Spins are opposed in 2/3 of the Re–Re pairs at 6.78 Å and in 2/3 at 7.36 Å. The spins form alternating (110) layers, 3.4 Å apart. With its spins parallel, the net moment is 3.00 μB per formula unit, which counts the spin outside the spheres too.", "This is the lowest state found from seven collinear starts. The list's distances and energies, per Re, are from rougher runs with fewer k-points, on the structure relaxed from parallel spins. With the full k-points, and relaxed only where that promised a gain, this state lies 8.9 meV per Re below parallel spins. Relaxing this order promised next to no gain, so its structure is the one to which the parallel start relaxed. The list leaves out further states, from −0.9 up.", "The ground state's band edges weren't searched for again with spin–orbit coupling, so its gap with that may be too wide."]}}